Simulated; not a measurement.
{"formula": "MnP4O12", "space_group": "P2_1", "property": "electronic permittivity and Born charges", "method": {"name": "HSE06 perturbation theory, with the ions held, on the structure from r²SCAN+U (U = 1.7 eV on Mn), in its magnetic order", "program": "dft", "known_error": "In our tests of HSE06 on 15 magnetic insulators, beside four in which it gave no value or didn't finish, the electronic permittivity was typically 6% from the measured one, and no crystal's mean error was much over 10%, except in two compounds of Eu, whose values were 20 and 51% too high."}, "notes": ["The indices and the reflectance, at normal incidence, hold well below the gap and above the vibrations, and the polarisability is by Clausius and Mossotti's relation. A single permittivity is a mean over directions, and the single index and the reflectance follow from the mean electronic permittivity. The principal indices are listed lowest first, and the birefringence is their spread.", "Tensors have x along a and y in the plane of a and b, and a Born tensor is that of the atom at its site's listed position, with a row for each direction of the field. An element's sites are numbered in the structure's order.", "The structure's stability wasn't tested in HSE06.", "The remaining notes are on the crystal's structure and ground state.", "In our tests on oxides, the gap in r²SCAN with a U missed measured ones by 0.5 eV on average, and was about as often too wide as too narrow.", "r²SCAN+U can choose the wrong magnetic order, or give one to a crystal that really has none."], "caution": "Some of these results are doubtful; see the notes after them.", "values": {"electronic_permittivity": 2.78, "refractive_index": 1.67, "principal_refractive_indices": [1.612, 1.637, 1.748], "birefringence": 0.136, "reflectance_below_the_gap": 0.063, "electronic_polarisability_Å3_per_formula_unit": 21.0, "electronic_permittivity_tensor": [[2.93, 0, 0.18], [0, 2.6, 0], [0.18, 0, 2.8]], "born_charges_e": [{"site": "Mn", "mean": 4.22, "tensor": [[5.38, 0.39, 0.68], [-0.28, 3.29, -0.69], [0.5, -0.65, 3.97]]}, {"site": "P1", "mean": 3.71, "tensor": [[3.4, 0.26, 0.6], [0.06, 3.07, -0.3], [0.59, 0.35, 4.67]]}, {"site": "P2", "mean": 3.62, "tensor": [[3.64, 0.1, 0.29], [-0.28, 2.85, 0.15], [1.71, 1.32, 4.38]]}, {"site": "P3", "mean": 4.39, "tensor": [[5.01, 0.9, -0.04], [-0.87, 5.09, 0.12], [-0.16, 0.01, 3.09]]}, {"site": "P4", "mean": 4.26, "tensor": [[4.96, -0.97, -0.14], [0.85, 4.94, -0.41], [-0.2, -0.11, 2.9]]}, {"site": "O1", "mean": -1.75, "tensor": [[-1.16, -0.53, -0.99], [-0.29, -1.15, -0.75], [-0.78, -1.14, -2.93]]}, {"site": "O2", "mean": -1.78, "tensor": [[-1.57, 0.28, -1.12], [0.34, -0.76, 0.48], [-1.4, 0.43, -3.02]]}, {"site": "O3", "mean": -1.15, "tensor": [[-1.08, 0.17, -0.07], [0.12, -1.28, -0.02], [-0.04, -0.07, -1.1]]}, {"site": "O4", "mean": -1.83, "tensor": [[-3.03, 0.92, 0.37], [1.26, -1.72, -0.29], [0.27, -0.1, -0.74]]}, {"site": "O5", "mean": -1.77, "tensor": [[-2.95, -0.86, 0.38], [-1.25, -1.65, 0.31], [0.31, 0.16, -0.72]]}, {"site": "O6", "mean": -1.77, "tensor": [[-2.85, -1.37, -0.49], [-0.92, -1.6, -0.4], [-0.25, -0.26, -0.85]]}, {"site": "O7", "mean": -1.77, "tensor": [[-2.84, 1.4, -0.48], [0.97, -1.67, 0.37], [-0.2, 0.21, -0.81]]}, {"site": "O8", "mean": -1.12, "tensor": [[-0.98, -0.11, 0.09], [-0.03, -0.93, 0.1], [-0.28, -0.12, -1.46]]}, {"site": "O9", "mean": -1.82, "tensor": [[-1.37, 0.83, -0.62], [0.61, -1.55, 0.58], [-1.27, 1.54, -2.53]]}, {"site": "O10", "mean": -2.2, "tensor": [[-1.24, -0.12, 0.1], [-0.07, -4.6, -0.18], [0.04, -0.1, -0.75]]}, {"site": "O11", "mean": -1.65, "tensor": [[-1.46, -0.49, 0.67], [-0.42, -1.29, 0.6], [0.54, 0.58, -2.21]]}, {"site": "O12", "mean": -1.59, "tensor": [[-1.86, 0.31, 0.76], [0.22, -1.03, -0.31], [0.6, -0.18, -1.88]]}]}, "structure": {"cell": {"a": 5.018, "b": 13.242, "c": 7.259, "beta": 101.63}, "sites": [["Mn", "2a", 0.009, -0.0001, 0.0139], ["P", "2a", 0.2758, 0.5943, 0.3624], ["P", "2a", 0.3854, 0.9449, 0.4103], ["P", "2a", 0.4686, 0.3633, 0.9303], ["P", "2a", 0.4816, 0.136, 0.949], ["O", "2a", 0.1228, 0.5086, 0.2431], ["O", "2a", 0.1336, 0.9829, 0.273], ["O", "2a", 0.1365, 0.688, 0.3862], ["O", "2a", 0.1968, 0.3781, 0.9835], ["O", "2a", 0.2139, 0.1212, 1.0091], ["O", "2a", 0.2827, 0.5785, 0.9344], ["O", "2a", 0.3037, 0.9272, 0.9624], ["O", "2a", 0.3531, 0.8945, 0.5813], ["O", "2a", 0.4192, 0.5429, 0.5536], ["O", "2a", 0.4423, 0.7511, 0.0211], ["O", "2a", 0.4464, 0.3756, 0.7135], ["O", "2a", 0.4586, 0.1149, 0.7354]], "relaxed_in": "r²SCAN+U (U = 1.7 eV on Mn)", "starting_structure": "a calculated one from the Alexandria database"}, "ground_state": {"method": "r²SCAN+U", "program": "dft", "energy_above_hull_meV_per_atom": 41, "magnetic_order": "ferromagnetic", "kind_of_order_is_decided_in_this_method": false}, "notes_on_the_results": {"notes": ["Where the gap without exact exchange is narrow or closed, as it is here, HSE06's electronic permittivity can be far off.", "The remaining notes are on the crystal's structure and ground state.", "Another structure of this formula, one from the Materials Project in space group Pbcn, lies 9 meV per atom below the crystal.", "The magnetic order is undecided, since the lowest states are too close to rank with confidence."]}, "run_times": {"this_property": ["HSE06 single point (34 atoms, 12 k-points, spin-polarised): 2.0 min on 16 vCPUs (Intel Xeon).", "HSE06 DFPT permittivity and Born charges with their ground state (34 atoms, 12 k-points, further k-points of its own for the field's response, spin-polarised): 4.6 min on 32 vCPUs (AMD EPYC).", "Together these used 3.0 vCPU-hours."]}}